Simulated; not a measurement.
{"series": "Ions by the loss of iPr from MMe3(iPr), in the gas", "what_changes": "the central atom, M", "about": "These values are gathered from the members' own records, and the series may have further members that aren't given here. A pair of members is compared in the methods that have both. The methods disagree on it if two put it in opposite orders, each by more than any stated margin, and it's otherwise too close to tell if one is within that margin. Signs are counted likewise. A percentage is null where the mean size is within the margin. Agreement between methods doesn't show that they're right.", "quantities": [{"quantity": "the threshold at 0 K of dissociative attachment, with the electron on what is lost, in eV", "methods_and_checks": ["A threshold is the least energy that an electron has to bring for the parts at rest, with no barrier or resonance calculated, and a negative one means that the step gives out energy. Single points in PySCF, in a triple-zeta basis with diffuse functions (quadruple zeta for CCSD(T)), on ωB97X-D3(BJ) structures, with a shared spin–orbit shift and, unless the value is vertical, zero-point energy. A member may never have been made. Each ion has the lowest form that any start reached. Other isomers weren't searched for, and may lie lower. Thresholds of attachment aren't checked against measurements."], "members": [{"member": "e⁻ + SiMe3(iPr) → SiMe3 + iPr⁻", "ωB97M-V": 3.97, "PBE0-D3(BJ)": 3.8, "r²SCAN-D4": 3.64, "B2GP-PLYP-D3(BJ)": 3.89, "CCSD(T)": 3.88}, {"member": "e⁻ + GeMe3(iPr) → GeMe3 + iPr⁻", "ωB97M-V": 3.43, "PBE0-D3(BJ)": 3.4, "r²SCAN-D4": 3.24, "B2GP-PLYP-D3(BJ)": 3.49, "CCSD(T)": 3.48}, {"member": "e⁻ + SnMe3(iPr) → SnMe3 + iPr⁻", "ωB97M-V": 2.94, "PBE0-D3(BJ)": 2.91, "r²SCAN-D4": 2.73, "B2GP-PLYP-D3(BJ)": 2.99, "CCSD(T)": 2.97}], "agreement": {"margin": 0.05, "all methods": {"on_each_member's_sign": {"agree": 3, "disagree": 0}, "on_each_pair's_order": {"agree": 3, "disagree": 0}}, "PBE0-D3(BJ) against ωB97M-V": {"on_each_member's_sign": {"agree": 3, "disagree": 0}, "on_each_pair's_order": {"agree": 3, "disagree": 0}, "mean_difference": -0.0767, "mean_absolute_difference_as_percent_of_the_mean_size": 2.2, "mean_absolute_difference_in_changes_between_members_as_percent_of_their_mean_size": 13.6}, "r²SCAN-D4 against ωB97M-V": {"on_each_member's_sign": {"agree": 3, "disagree": 0}, "on_each_pair's_order": {"agree": 3, "disagree": 0}, "mean_difference": -0.243, "mean_absolute_difference_as_percent_of_the_mean_size": 7.1, "mean_absolute_difference_in_changes_between_members_as_percent_of_their_mean_size": 13.6}, "B2GP-PLYP-D3(BJ) against ωB97M-V": {"on_each_member's_sign": {"agree": 3, "disagree": 0}, "on_each_pair's_order": {"agree": 3, "disagree": 0}, "mean_difference": 0.01, "mean_absolute_difference_as_percent_of_the_mean_size": 1.8, "mean_absolute_difference_in_changes_between_members_as_percent_of_their_mean_size": 13.6}, "CCSD(T) against ωB97M-V": {"on_each_member's_sign": {"agree": 3, "disagree": 0}, "on_each_pair's_order": {"agree": 3, "disagree": 0}, "mean_difference": -0.00333, "mean_absolute_difference_as_percent_of_the_mean_size": 1.6, "mean_absolute_difference_in_changes_between_members_as_percent_of_their_mean_size": 13.6}}}, {"quantity": "the threshold at 0 K of dissociative ionisation, in eV", "methods_and_checks": ["A threshold is the least energy that an electron has to bring for the parts at rest, with no barrier or resonance calculated, and a negative one means that the step gives out energy. Single points in PySCF, in a triple-zeta basis with diffuse functions (quadruple zeta for CCSD(T)), on ωB97X-D3(BJ) structures, with a shared spin–orbit shift and, unless the value is vertical, zero-point energy. A member may never have been made. Each ion has the lowest form that any start reached. Other isomers weren't searched for, and may lie lower. The check that follows covers only the members that are marked as within it. On 16 measured thresholds of dissociative ionisation (of halomethanes, three hydrides and three carbonyls), ωB97M-V is off by a mean of 0.25 eV (2.1%), which passes the limit of 3% that was set beforehand, as do its trends."], "members": [{"member": "e⁻ + SiMe3(iPr) → SiMe3⁺ + iPr + 2 e⁻", "ωB97M-V": 9.73, "PBE0-D3(BJ)": 9.63, "r²SCAN-D4": 9.52, "B2GP-PLYP-D3(BJ)": 9.7, "CCSD(T)": 9.91}, {"member": "e⁻ + GeMe3(iPr) → GeMe3⁺ + iPr + 2 e⁻", "ωB97M-V": 9.37, "PBE0-D3(BJ)": 9.26, "r²SCAN-D4": 9.18, "B2GP-PLYP-D3(BJ)": 9.4, "CCSD(T)": 9.58}, {"member": "e⁻ + SnMe3(iPr) → SnMe3⁺ + iPr + 2 e⁻", "ωB97M-V": 8.95, "PBE0-D3(BJ)": 8.8, "r²SCAN-D4": 8.71, "B2GP-PLYP-D3(BJ)": 8.93, "CCSD(T)": 9.1}], "agreement": {"margin": 0.05, "all methods": {"on_each_member's_sign": {"agree": 3, "disagree": 0}, "on_each_pair's_order": {"agree": 3, "disagree": 0}}, "PBE0-D3(BJ) against ωB97M-V": {"on_each_member's_sign": {"agree": 3, "disagree": 0}, "on_each_pair's_order": {"agree": 3, "disagree": 0}, "mean_difference": -0.12, "mean_absolute_difference_as_percent_of_the_mean_size": 1.3, "mean_absolute_difference_in_changes_between_members_as_percent_of_their_mean_size": 6.4}, "r²SCAN-D4 against ωB97M-V": {"on_each_member's_sign": {"agree": 3, "disagree": 0}, "on_each_pair's_order": {"agree": 3, "disagree": 0}, "mean_difference": -0.213, "mean_absolute_difference_as_percent_of_the_mean_size": 2.3, "mean_absolute_difference_in_changes_between_members_as_percent_of_their_mean_size": 6.4}, "B2GP-PLYP-D3(BJ) against ωB97M-V": {"on_each_member's_sign": {"agree": 3, "disagree": 0}, "on_each_pair's_order": {"agree": 3, "disagree": 0}, "mean_difference": -0.00667, "mean_absolute_difference_as_percent_of_the_mean_size": 0.3, "mean_absolute_difference_in_changes_between_members_as_percent_of_their_mean_size": 7.7}, "CCSD(T) against ωB97M-V": {"on_each_member's_sign": {"agree": 3, "disagree": 0}, "on_each_pair's_order": {"agree": 3, "disagree": 0}, "mean_difference": 0.18, "mean_absolute_difference_as_percent_of_the_mean_size": 1.9, "mean_absolute_difference_in_changes_between_members_as_percent_of_their_mean_size": 7.7}}}, {"quantity": "the threshold at 0 K of dissociative attachment, with the electron on what remains, in eV", "methods_and_checks": ["A threshold is the least energy that an electron has to bring for the parts at rest, with no barrier or resonance calculated, and a negative one means that the step gives out energy. Single points in PySCF, in a triple-zeta basis with diffuse functions (quadruple zeta for CCSD(T)), on ωB97X-D3(BJ) structures, with a shared spin–orbit shift and, unless the value is vertical, zero-point energy. A member may never have been made. Each ion has the lowest form that any start reached. Other isomers weren't searched for, and may lie lower. Thresholds of attachment aren't checked against measurements."], "members": [{"member": "e⁻ + SiMe3(iPr) → SiMe3⁻ + iPr", "ωB97M-V": 2.76, "PBE0-D3(BJ)": 2.68, "r²SCAN-D4": 2.54, "B2GP-PLYP-D3(BJ)": 2.77, "CCSD(T)": 2.74}, {"member": "e⁻ + GeMe3(iPr) → GeMe3⁻ + iPr", "ωB97M-V": 1.92, "PBE0-D3(BJ)": 1.89, "r²SCAN-D4": 1.69, "B2GP-PLYP-D3(BJ)": 1.98, "CCSD(T)": 1.99}, {"member": "e⁻ + SnMe3(iPr) → SnMe3⁻ + iPr", "ωB97M-V": 1.09, "PBE0-D3(BJ)": 1.03, "r²SCAN-D4": 0.8, "B2GP-PLYP-D3(BJ)": 1.08, "CCSD(T)": 1.11}], "agreement": {"margin": 0.05, "all methods": {"on_each_member's_sign": {"agree": 3, "disagree": 0}, "on_each_pair's_order": {"agree": 3, "disagree": 0}}, "PBE0-D3(BJ) against ωB97M-V": {"on_each_member's_sign": {"agree": 3, "disagree": 0}, "on_each_pair's_order": {"agree": 3, "disagree": 0}, "mean_difference": -0.0567, "mean_absolute_difference_as_percent_of_the_mean_size": 2.9, "mean_absolute_difference_in_changes_between_members_as_percent_of_their_mean_size": 3.0}, "r²SCAN-D4 against ωB97M-V": {"on_each_member's_sign": {"agree": 3, "disagree": 0}, "on_each_pair's_order": {"agree": 3, "disagree": 0}, "mean_difference": -0.247, "mean_absolute_difference_as_percent_of_the_mean_size": 12.8, "mean_absolute_difference_in_changes_between_members_as_percent_of_their_mean_size": 4.2}, "B2GP-PLYP-D3(BJ) against ωB97M-V": {"on_each_member's_sign": {"agree": 3, "disagree": 0}, "on_each_pair's_order": {"agree": 3, "disagree": 0}, "mean_difference": 0.02, "mean_absolute_difference_as_percent_of_the_mean_size": 1.4, "mean_absolute_difference_in_changes_between_members_as_percent_of_their_mean_size": 4.2}, "CCSD(T) against ωB97M-V": {"on_each_member's_sign": {"agree": 3, "disagree": 0}, "on_each_pair's_order": {"agree": 3, "disagree": 0}, "mean_difference": 0.0233, "mean_absolute_difference_as_percent_of_the_mean_size": 1.9, "mean_absolute_difference_in_changes_between_members_as_percent_of_their_mean_size": 5.4}}}]}